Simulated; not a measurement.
{"formula": "RbBiGeO4", "space_group": "P2_1/m", "property": "relaxed structure and formation energy", "method": {"name": "r²SCAN", "program": "dft", "known_error": "On oxides and halides in our tests, it missed measured formation enthalpies by 0.07 eV per atom and volumes by 1% on average. Its competing phases and elements may have used any of our builds. Put on one zero, their energies agreed within 0.13 meV per atom in nine of ten, but about one magnetic run in fifty ended in another state."}, "notes": ["A learned potential took the relaxation's first steps, and DFT finished it. No distortion of lower symmetry was looked for, except any that an order of spins or orbitals brings, so the crystal may be unstable against one.", "The values with spin–orbit coupling rest on a further run, with no atom moved. All the others leave it out. In our tests on four compounds of Pb, formation energies lay 0.12 eV per atom below measured enthalpies on average without the coupling, and 0.03 below with it.", "The hull is built from a list of measured and predicted phases of these elements, in the same method. Most of those were relaxed by a learned potential and then loosely by DFT, which in a few left the potential's cell as it was.", "Without spin–orbit coupling, which lowers free atoms of Tl, Pb, Bi and Po, the cohesive energy is too high.", "A label such as O1 counts that element's sites, in the structure's order.", "Our list of phases has no other structure of this formula, so none was compared.", "With spin–orbit coupling a gap in r²SCAN is usually too narrow, so it needn't be nearer the real one than the gap without."], "structure": {"cell": {"a": 6.303, "b": 5.892, "c": 7.606, "beta": 110.43}, "sites": [["Rb", "2e", 0.1987, 0.25, 0.4569], ["Bi", "2e", 0.2769, 0.25, 0.9864], ["Ge", "2e", 0.7652, 0.25, 0.8238], ["O", "2e", 0.9288, 0.25, 0.683], ["O", "2e", 0.9726, 0.25, 0.0555], ["O", "4f", 0.4132, 0.5119, 0.1974]], "relaxed_in": "r²SCAN", "before_relaxation": {"source": "a calculated one from the Alexandria database", "space_group": "P2_1/m", "cell": {"a": 6.244, "b": 6.04, "c": 7.713, "beta": 109.55}, "sites": [["Rb", "2e", 0.1952, 0.25, 0.4502], ["Bi", "2e", 0.2807, 0.25, 0.9829], ["Ge", "2e", 0.7651, 0.25, 0.8315], ["O", "2e", 0.9407, 0.25, 0.6946], ["O", "2e", 0.9712, 0.25, 0.0608], ["O", "4f", 0.42, 0.5166, 0.1932]]}}, "values": {"formation_energy_eV_per_atom": -1.667, "energy_above_hull_meV_per_atom": 25, "cohesive_energy_eV_per_atom": 4.28, "band_gap_eV": 3.77, "gap_is_direct": false, "least_direct_gap_eV": 3.8, "density_g_per_cm3": 5.41, "volume_Å3_per_atom": 18.91, "magnetic_order": "none", "formation_energy_with_spin_orbit_eV_per_atom": -1.606, "band_gap_with_spin_orbit_eV": 3.4, "least_direct_gap_with_spin_orbit_eV": 3.4, "dimensions_of_bonding": 3, "is_polar": false, "nearest_neighbours_Å": {"Ge–O": 1.73, "Bi–O": 2.16, "Rb–O": 2.81}, "neighbours": {"Rb": "8 O at 2.81 to 3.22 Å", "Bi": "4 O (1 at 2.16, 2 at 2.18 and 1 at 2.57 Å) [BiO₄, all to one side, with angles of 70, 89, 90 and 131°]", "Ge": "4 O (1 at 1.73, 2 at 1.77 and 1 at 1.79 Å) [GeO₄ tetrahedron, angles 103 to 116°]", "O1": "1 Ge at 1.73 Å, 1 Bi at 2.57 Å and 3 Rb (1 at 2.81 and 2 at 3.14 Å)", "O2": "1 Ge at 1.79 Å, 1 Bi at 2.16 Å (Ge–O–Bi 100°) and 1 Rb at 2.88 Å", "O3": "1 Ge at 1.77 Å, 1 Bi at 2.18 Å (Ge–O–Bi 115°) and 2 Rb at 3.16 and 3.22 Å"}, "shortest_distances_of_other_pairs_Å": {"Bi–Ge": 3.02, "Rb–Ge": 3.69, "Rb–Bi": 3.78}, "lowest_mixture_of_other_formulas": [{"formula": "Rb2Ge2O5", "space_group": "C2/c", "share_of_atoms": 0.536, "formation_energy_eV_per_atom": -1.907, "structure_is_from": "OQMD"}, {"formula": "Bi12GeO20", "space_group": "I23", "share_of_atoms": 0.393, "formation_energy_eV_per_atom": -1.363, "structure_is_from": "the Materials Project"}, {"formula": "Rb2GeO3", "space_group": "P2_1/c", "share_of_atoms": 0.071, "formation_energy_eV_per_atom": -1.893, "structure_is_from": "the Materials Project"}], "energy_above_that_mixture_meV_per_atom": 25}, "notes_on_the_results": {"notes": ["Through its 4 O, Bi shares an edge with 1 Ge, and corners with 2 Ge. Through its 4 O, Ge shares an edge with 1 Bi, and corners with 2 Bi. That count leaves out Rb.", "The formation energy is relative to bcc Rb, rhombohedral Bi, diamond Ge and O₂ molecules.", "No moments survive from a start with parallel spins.", "The band gap is indirect, from a point near k = (0.5, 0.28, 0) to a point near k = (0.5, 0.35, −0.44). The least direct gap lies at a point near k = (0.5, 0.34, 0). Here k is in the reciprocal axes of the conventional cell.", "Without spin–orbit coupling, a wide gap in r²SCAN of an oxide of Bi is typically within about 10% of the measured edge of absorption."]}, "run_times": {"relaxation_and_ground_state": ["The learned potential PET-MAD, first guess at the structure, which DFT may not use (14 atoms): 12 s on 4 vCPUs (AMD EPYC).", "r²SCAN single point, 2 runs (14 atoms): 7 s (24 k-points) and 12 s (36 k-points, spin-polarised) on 4 vCPUs.", "r²SCAN single point (14 atoms, 160 k-points): 5 s on 16 vCPUs (AMD EPYC).", "r²SCAN relaxation (14 atoms, 36 k-points, 9 steps): 9 s on 16 vCPUs (AMD EPYC).", "r²SCAN single point with band energies (14 atoms, 36 k-points, bands at 101 k-points): 7 s on 16 vCPUs (AMD EPYC).", "r²SCAN single point with band energies, 2 runs (14 atoms, 36 k-points): 13 s (bands at 26 k-points) and 37 s (bands at 45 k-points) on 4 vCPUs (Intel Xeon).", "r²SCAN+SOC single point with band energies, 2 runs (14 atoms, 24 k-points): 12 s (bands at 15 k-points) and 12 s (with a search for the band edges over many further k-points) on 16 vCPUs (AMD EPYC).", "Together these used 17 vCPU-minutes."]}}